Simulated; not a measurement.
{"formula": "La6CoIrAu2", "space_group": "P2_1/c", "property": "orbital make-up of the electronic states", "method": {"name": "r²SCAN, with Löwdin's projections of the states", "program": "our DFT code", "known_error": "In our tests on 61 crystals, our DFT code and VASP agreed within 0.05 eV on a centre and 1 point on a share nine times in ten, but another choice of orbitals often changes a share by 10 to 60% of itself, and typically moves a centre by 0.1 eV, or by 0.3 for an early metal's d and 0.7 for a metal's p."}, "notes": ["Our DFT code projects the states on free atoms' orbitals, made orthogonal by Löwdin's method, and our own script averages over energy, so counts and shares are approximate.", "A shell's centre is the mean energy of the middle 80% of its filled states, over all its element's atoms, and its marks are the means around their 10% and 90% points. Its count includes its share of the bonds, so a formally empty shell has one too.", "Energies are from the Fermi level, and states are counted down to −12 eV, or −17 for La 5d. A shell may have gaps between its marks, so its centre is a mean and needn't be a level. Weight in a distant band can pull a mark far out, and the centre too.", "Densities of states are of both spins, and are converged to about 5%, except beside narrow peaks and in dips. Those at the Fermi level are averaged over about 0.1 eV, so beside a steep edge they take in its tail.", "The rest of the states lies in shells that aren't named, such as most elements' outer s, or in no orbital, as between the atoms. Most metals' empty p shells aren't projected on, so their neighbours' counts and shares take in part of that weight.", "The d shell of La is wide enough to take in part of the neighbours' states, so its weight in the filled states and at the Fermi level can be too high.", "The f shell of La is empty in the free atom, so its count is mixed in from other states, and its weight in the filled states and at the Fermi level depends much on the projection.", "These states are calculated without spin–orbit coupling, which would split Au 5d and Ir 5d.", "The remaining notes are on the crystal's structure and ground state.", "r²SCAN puts the magnetic metals Cr, Fe and Co too low in energy beside many of their compounds, so one that has been made can seem unstable, most of all where that element is among its competing phases."], "values": {"filled_shells": {"La 5d": {"electrons_per_atom": 2.1, "centre_eV": -1.93, "lower_mark_eV": -4.4, "upper_mark_eV": -0.2}, "La 4f": {"electrons_per_atom": 0.2, "centre_eV": -1.81, "lower_mark_eV": -4.2, "upper_mark_eV": -0.2}, "Co 3d": {"electrons_per_atom": 8.0, "centre_eV": -1.72, "lower_mark_eV": -2.1, "upper_mark_eV": -1.2}, "Ir 5d": {"electrons_per_atom": 8.0, "centre_eV": -3.03, "lower_mark_eV": -3.3, "upper_mark_eV": -2.2}, "Au 5d": {"electrons_per_atom": 9.5, "centre_eV": -5.01, "lower_mark_eV": -5.2, "upper_mark_eV": -4.8}}, "states_at_the_fermi_level_per_eV_per_atom": 0.99, "mean_states_per_eV_per_atom_in_ranges_from_the_fermi_level": {"−1.5 to 0 eV": 0.75, "−0.3 to 0 eV": 0.76, "0 to 0.3 eV": 1.05, "0 to 1.5 eV": 1.36}, "shares_at_the_fermi_level_percent": {"La 5d": 69, "La 4f": 7, "Co 3d": 4, "Ir 5d": 2, "Au 5d": 1, "the rest": 18}, "states_at_the_fermi_level_per_eV_per_atom_of_its_element": {"La 5d": 1.13, "La 4f": 0.11, "Co 3d": 0.38, "Ir 5d": 0.18, "Au 5d": 0.046}}, "structure": {"cell": {"a": 7.136, "b": 7.762, "c": 12.814, "beta": 122.41}, "sites": [["La", "4e", 0.1147, 0.1915, 0.4342], ["La", "4e", 0.2422, 0.6783, 0.4347], ["La", "4e", 0.3851, 0.0327, 0.2496], ["Co", "2a", 0, 0, 0], ["Ir", "2d", 0.5, 0, 0.5], ["Au", "4e", 0.1966, 0.1023, 0.7433]], "relaxed_in": "r²SCAN", "starting_structure": "a calculated one from the Alexandria database"}, "ground_state": {"method": "r²SCAN", "program": "our DFT code", "energy_above_hull_meV_per_atom": 65, "magnetic_order": "none"}, "notes_on_the_results": {"notes": ["Within 1.5 eV of the Fermi level the density of states, per eV and atom and averaged over about 0.1 eV, is highest (1.67) at +1.00 eV. Within 1.5 eV of the Fermi level it is lowest (0.58) at −0.85 eV."]}, "run_times": {"this_property": ["Our DFT code, r²SCAN single point with density of states (20 atoms, 100 k-points, 486-point k-mesh for the density of states): 1.8 min on 16 vCPUs (AMD EPYC)."]}}